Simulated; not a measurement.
{"formula": "Ag5In2O6", "space_group": "P-31m", "property": "relaxed structure and formation energy", "method": {"name": "r²SCAN", "program": "dft", "known_error": "On oxides and halides in our tests, it missed measured formation enthalpies by 0.07 eV per atom and volumes by 1% on average. Its competing phases and elements may have used any of our builds. Put on one zero, their energies agreed within 0.13 meV per atom in nine of ten, but about one magnetic run in fifty ended in another state."}, "notes": ["The hull is built from a list of measured and predicted phases of these elements, in the same method. Most of those were relaxed by a learned potential and then loosely by DFT, which in a few left the potential's cell as it was.", "In our tests the cohesive energies of 22 transition metals missed by 0.4 eV per atom on average, and a compound carries its elements' errors in proportion.", "The states at the Fermi level are averaged over about 0.1 eV.", "A label such as Ag1 counts that element's sites, in the structure's order.", "The formation energy is relative to fcc Ag, tetragonal In and O₂ molecules.", "Our list of phases has no other structure of this formula, so none was compared."], "caution": "Some of these results are doubtful; see the notes after them.", "structure": {"cell": {"a": 5.821, "c": 6.263}, "sites": [["Ag", "2e", 0, 0, 0.2337], ["Ag", "3f", 0.5, 0, 0], ["In", "2d", "1/3", "2/3", 0.5], ["O", "6k", 0.3816, 0, 0.3095]], "relaxed_in": "r²SCAN", "before_relaxation": {"source": "a calculated one from the Open Quantum Materials Database", "space_group": "P-31m", "cell": {"a": 5.849, "c": 6.307}, "sites": [["Ag", "2e", 0, 0, 0.2308], ["Ag", "3f", 0.5, 0, 0], ["In", "2d", "1/3", "2/3", 0.5], ["O", "6k", 0.3795, 0, 0.3101]]}}, "values": {"formation_energy_eV_per_atom": -0.797, "energy_above_hull_meV_per_atom": 26, "cohesive_energy_eV_per_atom": 3.58, "band_gap_eV": 0.0, "states_at_fermi_level_per_eV_per_atom": 0.45, "unenhanced_sommerfeld_coefficient_mJ_per_K2_per_mol_of_atoms": 1.07, "density_g_per_cm3": 7.82, "volume_Å3_per_atom": 14.14, "magnetic_order": "none", "dimensions_of_bonding": 3, "is_polar": false, "nearest_neighbours_Å": {"Ag–O": 2.06, "In–O": 2.17}, "neighbours": {"Ag1": "3 O at 2.27 Å and 1 Ag at 2.93 Å [AgO₃, with angles of 116°]", "Ag2": "2 O at 2.06 Å (180° apart) and 4 Ag at 2.91 Å", "In": "6 O at 2.17 Å [InO₆ octahedron, angles 79 to 97°]", "O": "2 Ag at 2.06 and 2.27 Å and 2 In at 2.17 Å"}, "shortest_distances_of_other_pairs_Å": {"In–In": 3.36, "Ag–In": 3.55}, "lowest_mixture_of_other_formulas": [{"formula": "AgInO2", "space_group": "P6_3/mmc", "share_of_atoms": 0.615, "formation_energy_eV_per_atom": -1.243, "structure_is_from": "the Materials Project"}, {"formula": "Ag2O", "space_group": "Pn-3m", "share_of_atoms": 0.231, "formation_energy_eV_per_atom": -0.148, "structure_is_from": "the Materials Project"}, {"formula": "AgO", "space_group": "P2_1/c", "share_of_atoms": 0.154, "formation_energy_eV_per_atom": -0.156, "structure_is_from": "the Materials Project"}], "energy_above_that_mixture_meV_per_atom": 26}, "notes_on_the_results": {"notes": ["DFT reaches this structure both by itself and after a learned potential has taken the relaxation's first steps. No distortion of lower symmetry was looked for, except any that an order of spins or orbitals brings, so the crystal may be unstable against one.", "Through its 3 O, Ag1 shares corners with 3 Ag (Ag–O–Ag 98°) and 6 In. Through its 2 O, Ag2 shares corners with 2 Ag (Ag–O–Ag 98°) and 4 In. Through its 6 O, In shares edges with 3 In, and corners with 12 Ag.", "No lower state came from starting with parallel or opposed spins. The relaxation ended with a net 0.26 μB in its cell of 13 atoms, which counts as only a trace, so the final run had no spin.", "By the formula's charges, there are holes on its Ag or its anions, which r²SCAN may spread too far. So the real crystal may have moments or a gap, as most other salts with such holes do in our calculations."]}, "run_times": {"relaxation_and_ground_state": ["The learned potential PET-MAD, first guess at the structure, which DFT may not use (13 atoms): 9 s on 4 vCPUs (Intel Xeon).", "r²SCAN single point, 6 runs (13 atoms): from 11 s (192 k-points, light settings) to 28 s (192 k-points, spin-polarised, light settings) on 4 vCPUs (AMD EPYC), summing to 1.8 min.", "r²SCAN single point, 5 runs: from 15 s (13 atoms, 648 k-points) to 49 s (26 atoms, 96 k-points, spin-polarised, light settings) on 16 vCPUs, summing to 2.1 min.", "r²SCAN relaxation, 4 runs (13 atoms, spin-polarised): from 10 s (96 k-points, 5 steps) to 28 s (294 k-points, 7 steps) on 16 vCPUs (AMD EPYC), summing to 74 s.", "r²SCAN single point with band energies (13 atoms, 7×7×7 k-mesh, bands at 164 k-points): 11 s on 16 vCPUs (AMD EPYC).", "Together these used 64 vCPU-minutes."]}}